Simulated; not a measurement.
{"material": "amorphous SiO₂/largely crystalline HfO₂ with an oxide layer of 50% Ge and 50% Li, at 3.6×10¹⁴ cations/cm²", "family": "thinner and thicker dipole layers between amorphous silica and largely crystalline hafnia", "design": {"dopant": "Li", "codopant": "Ge", "share": 50, "cations": 4}, "added_cations_1e14_per_cm2": {"Ge": 1.81, "Li": 1.81}, "method": "Learned potentials made this structure. NEP89 quenched the two films, and PET-MAD relaxed them, and then, with every mass set to 25 u, melted the middle of the stack at 5000 K, held it at 3200 K for 4.5 ps, cooled it to 1400 K in 9 ps and then to 100 K, and relaxed it. r²SCAN at 500 eV (PAW, Γ point, dipole correction) then relaxed it for up to 12 steps, towards 0.12 eV/Å. Atoms tagged 0 stayed where the potentials put them, and those tagged 2 moved as one body. The undoped stacks' and crystalline oxides' values were calculated beforehand in the DFT code, with the same PAW files. A threshold shift is the vacuum step of a blank, which is the same stack with a layer of HfO₂, less this stack's. The blank's layer has as many cations as this one. What HSE06 adds to the blank is taken from a blank with eight. No cell was tested for whether bonds still join the silica to the hafnia.", "check_against_measurements": "At this dose the method failed its check. With La, Al and Y, mean shifts from the blank were 0.165 V off, where predicting no shift gives 0.166, though the three came out in the measured order. From the stack with no layer, which wasn't the check's zero, they were 0.05 V off. The measured values were interpolated or scaled from other doses, and the other elements and quantities are unchecked at this one. No measured shift was compared for Ge. No measured shift was compared for Li.", "limits": "There is no silicon channel, gate metal or fixed charge, and the layer was put at the interface by hand. The potentials have no explicit long-range electrostatics. PET-MAD's energies favour large dipoles more than r²SCAN's do, so it probably exaggerates differences between layers. The slab's free faces can set its gap. The melt's height is fixed by an assumed volume for each oxide, which the added thickness mostly repeats.", "note": "This is one small glass. Its step scatters from glass to glass by 0.6 to 1.2 V, depending on the layer, so only the mean of many is a prediction. A state's shares are as the DFT code divides it among the atoms, and another division would give other shares.", "zero_of_the_shifts": "The blank only adds HfO₂ to HfO₂, which should shift nothing, yet its vacuum step lies 0.21 ± 0.05 V from that of the stack with no layer, for an unknown cause. So the zero of these shifts is unsure by about that much, and those from the blank were mostly more negative than the measured ones.", "threshold_shift_of_all_cells_V": {"mean": -0.476, "standard_error": 0.076, "cells": 126, "mean_from_the_stack_with_no_layer": -0.257}, "r2SCAN": {"vacuum_step_hafnia_less_silica_eV": -0.848, "slab_gap_eV": 3.866, "highest_filled_state_shares": {"O": 0.93, "Si": 0.0, "Hf": 0.06, "Li": 0.0, "Ge": 0.0}, "lowest_empty_state_shares": {"O": 0.45, "Si": 0.0, "Hf": 0.54, "Li": 0.0, "Ge": 0.01}, "threshold_shift_V": -0.212, "largest_force_left_eV_per_angstrom": 1.2, "dopants": {"Ge": {"effective_coordination_number": 3.97, "oxygen_bond_angstrom": 1.755, "share_of_its_oxygens_on_Si": 0.38, "share_of_its_oxygens_on_Hf": 0.62}, "Li": {"effective_coordination_number": 2.43, "oxygen_bond_angstrom": 1.961, "share_of_its_oxygens_on_Si": 0.5, "share_of_its_oxygens_on_Hf": 0.83}}, "Si_O_Si_bridges": 40, "oxygens_on_one_Si": 16, "O_O_bonds": 0}, "structure_from_the_learned_potentials": {"cell_angstrom": [10.5, 10.5, 28.0], "elements": "O O Si O O O O Si Si O O Si O O O Si O O Si Si Si O O Si O O O Si O O Si Si O O O O O Si Si O O O Si Si O O Si O O Si O O O O O O O O O Si O Si Si O O O O Si Si O O Si Hf O O O Hf Hf O O O Hf O Hf O Hf Hf O O Hf Hf O O O O Hf O O O O Hf Hf O Hf Hf O O O O O O O O O Hf Hf Hf Hf O O O O O Hf O O Hf O O O O Hf O O O Hf Hf O O O Hf O O O O O Li Ge O Li O Ge O", "tags": "100010111010110001101101111100110011101101010001000101011110010100001000112212121111212222222122211212122112112211121222122111111112122211221221111111111", "positions_angstrom": [[1.183, 1.337, 12.621], [0.514, 7.755, 8.248], [7.578, 5.099, 6.287], [5.448, 2.96, 7.641], [10.294, 3.055, 14.048], [6.96, 9.418, 6.07], [9.375, 7.725, 11.761], [1.181, 2.23, 13.954], [2.758, 0.447, 9.776], [1.35, 4.02, 5.702], [1.151, 5.416, 15.103], [0.034, 3.964, 6.687], [1.349, 1.156, 10.136], [2.906, 9.828, 13.798], [3.249, 5.728, 5.933], [6.077, 6.374, 8.54], [7.47, 6.648, 5.713], [9.751, 6.052, 9.839], [0.244, 1.146, 11.338], [3.808, 7.034, 6.697], [8.042, 2.343, 11.512], [9.645, 2.348, 11.228], [5.039, 7.69, 5.868], [1.724, 9.02, 17.726], [0.683, 6.008, 12.152], [9.959, 10.244, 11.503], [7.431, 1.053, 10.668], [5.942, 4.447, 10.769], [6.71, 7.757, 7.974], [0.316, 5.029, 7.878], [7.962, 0.246, 9.372], [3.278, 9.204, 12.328], [4.504, 6.445, 8.071], [2.979, 3.756, 7.774], [5.645, 4.604, 12.325], [3.542, 10.356, 11.13], [2.452, 3.261, 13.904], [4.164, 3.02, 8.598], [9.677, 6.192, 11.432], [5.594, 0.455, 13.298], [4.05, 3.232, 5.45], [1.869, 6.248, 9.854], [5.555, 2.891, 6.035], [6.798, 1.144, 14.155], [9.461, 0.794, 8.881], [3.743, 1.508, 9.006], [9.966, 0.881, 7.351], [8.29, 9.216, 9.769], [0.534, 10.145, 7.039], [2.902, 4.169, 6.182], [2.411, 9.718, 8.778], [6.154, 5.952, 10.101], [6.595, 4.036, 5.522], [7.289, 3.536, 10.718], [0.008, 2.388, 7.075], [4.617, 8.307, 12.596], [7.474, 9.361, 12.164], [3.308, 5.942, 12.079], [2.112, 8.243, 11.706], [0.559, 6.25, 8.889], [9.084, 4.483, 6.121], [8.794, 9.132, 11.325], [1.488, 8.949, 7.692], [4.696, 3.755, 9.949], [8.576, 0.774, 6.541], [6.12, 1.372, 5.859], [6.996, 5.216, 7.822], [7.029, 0.372, 6.796], [2.051, 6.619, 11.447], [2.605, 8.134, 6.806], [6.599, 0.377, 8.42], [6.583, 7.89, 6.349], [7.554, 5.573, 16.695], [8.372, 7.616, 16.641], [6.465, 5.581, 22.542], [1.546, 0.333, 20.736], [4.092, 3.717, 18.306], [2.657, 9.08, 21.018], [4.056, 5.415, 14.937], [9.323, 3.832, 20.538], [5.968, 6.933, 16.957], [10.012, 4.962, 14.006], [3.574, 0.471, 16.672], [1.78, 1.61, 17.121], [4.022, 2.083, 22.506], [4.884, 6.098, 13.301], [0.07, 0.33, 22.123], [4.076, 0.334, 20.542], [9.271, 2.083, 22.497], [2.66, 2.083, 21.027], [7.907, 5.58, 21.014], [9.27, 5.586, 22.493], [6.466, 9.076, 22.542], [5.326, 2.131, 18.709], [1.214, 2.081, 22.55], [5.321, 0.328, 22.127], [4.073, 3.83, 20.543], [5.4, 8.798, 18.544], [2.401, 8.598, 16.296], [6.792, 3.829, 20.735], [6.802, 8.916, 16.964], [5.32, 7.328, 22.12], [3.754, 5.629, 18.802], [5.321, 3.829, 22.128], [7.908, 2.08, 21.02], [9.58, 5.532, 17.818], [7.356, 5.846, 18.916], [1.543, 3.831, 20.737], [8.27, 3.588, 16.825], [7.462, 10.25, 14.875], [9.32, 7.33, 20.531], [6.793, 0.33, 20.733], [2.788, 3.547, 16.696], [8.484, 5.427, 15.015], [6.753, 2.329, 17.262], [0.068, 3.831, 22.126], [9.374, 7.436, 18.382], [2.657, 5.583, 21.02], [1.212, 5.584, 22.544], [9.324, 0.335, 20.535], [5.138, 9.033, 15.492], [4.071, 7.328, 20.536], [6.465, 2.077, 22.546], [6.319, 8.959, 13.681], [0.731, 7.855, 18.153], [2.9, 1.976, 18.86], [4.567, 0.222, 18.51], [8.109, 2.132, 18.907], [1.314, 1.311, 15.249], [7.703, 2.005, 13.054], [6.477, 7.041, 13.988], [0.068, 7.33, 22.118], [8.064, 8.955, 18.808], [1.54, 7.331, 20.726], [4.023, 9.079, 22.493], [7.907, 9.08, 21.012], [9.411, 3.641, 18.443], [6.367, 2.137, 15.322], [6.791, 7.33, 20.725], [1.214, 9.078, 22.542], [5.426, 6.8, 18.849], [9.272, 9.082, 22.488], [4.021, 5.584, 22.498], [2.863, 9.292, 18.87], [6.35, 0.308, 17.43], [0.29, 2.413, 18.086], [9.864, 0.608, 18.739], [2.615, 4.496, 15.155], [0.85, 10.385, 17.64], [5.644, 0.437, 11.452], [8.884, 5.147, 12.3], [3.508, 9.646, 15.444], [5.779, 4.204, 17.296]]}, "structure_after_r2SCAN": {"cell_angstrom": [10.5, 10.5, 28.0], "elements": "O O Si O O O O Si Si O O Si O O O Si O O Si Si Si O O Si O O O Si O O Si Si O O O O O Si Si O O O Si Si O O Si O O Si O O O O O O O O O Si O Si Si O O O O Si Si O O Si Hf O O O Hf Hf O O O Hf O Hf O Hf Hf O O Hf Hf O O O O Hf O O O O Hf Hf O Hf Hf O O O O O O O O O Hf Hf Hf Hf O O O O O Hf O O Hf O O O O Hf O O O Hf Hf O O O Hf O O O O O Li Ge O Li O Ge O", "tags": "100010111010110001101101111100110011101101010001000101011110010100001000112212121111212222222122211212122112112211121222122111111112122211221221111111111", "positions_angstrom": [[1.147, 1.788, 12.602], [0.514, 7.755, 8.248], [7.578, 5.099, 6.287], [5.448, 2.96, 7.641], [10.304, 3.483, 14.192], [6.96, 9.418, 6.07], [9.761, 8.018, 11.468], [1.168, 2.642, 13.966], [2.732, 0.465, 9.77], [1.35, 4.02, 5.702], [1.216, 5.969, 14.946], [0.034, 3.964, 6.687], [1.324, 1.15, 10.172], [2.869, 10.106, 13.743], [3.249, 5.728, 5.933], [6.077, 6.374, 8.54], [7.47, 6.648, 5.713], [9.765, 6.029, 9.858], [0.233, 1.374, 11.368], [3.808, 7.034, 6.697], [8.072, 2.561, 11.453], [9.659, 2.575, 11.081], [5.039, 7.69, 5.868], [1.485, 9.687, 17.749], [0.739, 6.137, 12.125], [9.857, 10.554, 11.71], [7.395, 1.299, 10.634], [5.911, 4.558, 10.796], [6.71, 7.757, 7.974], [0.316, 5.029, 7.878], [7.926, 0.363, 9.429], [3.287, 9.376, 12.365], [4.504, 6.445, 8.071], [2.979, 3.756, 7.774], [5.646, 4.738, 12.358], [3.557, 10.488, 11.134], [2.435, 3.673, 13.846], [4.164, 3.02, 8.598], [9.745, 6.421, 11.407], [5.74, 0.747, 13.216], [4.05, 3.232, 5.45], [1.884, 6.326, 9.836], [5.555, 2.891, 6.035], [6.845, 1.527, 14.165], [9.461, 0.794, 8.881], [3.743, 1.508, 9.006], [9.966, 0.881, 7.351], [8.141, 9.398, 10.027], [0.534, 10.145, 7.039], [2.902, 4.169, 6.182], [2.411, 9.718, 8.778], [6.1, 6.047, 10.112], [6.595, 4.036, 5.522], [7.334, 3.786, 10.701], [0.008, 2.388, 7.075], [4.669, 8.536, 12.664], [7.71, 9.14, 12.56], [3.394, 6.102, 11.996], [2.18, 8.373, 11.71], [0.559, 6.25, 8.889], [9.084, 4.483, 6.121], [8.852, 9.294, 11.492], [1.488, 8.949, 7.692], [4.722, 3.753, 9.968], [8.576, 0.774, 6.541], [6.12, 1.372, 5.859], [6.996, 5.216, 7.822], [7.029, 0.372, 6.796], [2.094, 6.753, 11.41], [2.605, 8.134, 6.806], [6.599, 0.377, 8.42], [6.583, 7.89, 6.349], [7.078, 6.327, 16.275], [8.095, 8.11, 16.669], [6.233, 6.221, 22.551], [1.314, 0.973, 20.745], [3.836, 4.352, 18.297], [2.425, 9.72, 21.027], [4.076, 5.749, 14.816], [9.091, 4.472, 20.547], [5.653, 7.702, 17.024], [10.007, 5.414, 14.065], [3.428, 1.03, 16.694], [1.551, 2.223, 17.094], [3.791, 2.723, 22.516], [4.925, 6.345, 13.212], [-0.161, 0.97, 22.133], [3.844, 0.974, 20.551], [9.04, 2.723, 22.507], [2.428, 2.723, 21.036], [7.675, 6.22, 21.024], [9.038, 6.226, 22.503], [6.234, 9.716, 22.552], [5.083, 2.792, 18.677], [0.982, 2.721, 22.56], [5.09, 0.968, 22.136], [3.842, 4.47, 20.552], [5.253, 9.496, 18.691], [2.143, 9.236, 16.31], [6.56, 4.469, 20.745], [6.65, 9.596, 17.126], [5.088, 7.968, 22.13], [3.588, 6.262, 18.812], [5.089, 4.469, 22.137], [7.677, 2.72, 21.029], [9.954, 6.093, 18.227], [7.222, 6.539, 18.863], [1.311, 4.471, 20.746], [7.933, 4.496, 16.877], [7.375, 10.64, 14.999], [9.089, 7.97, 20.54], [6.561, 0.97, 20.742], [2.644, 4.085, 16.625], [8.696, 6.127, 15.175], [6.537, 3.025, 17.24], [-0.164, 4.471, 22.135], [9.155, 7.896, 18.401], [2.425, 6.223, 21.03], [0.981, 6.224, 22.554], [9.093, 0.975, 20.545], [4.971, 9.632, 15.471], [3.839, 7.968, 20.546], [6.234, 2.717, 22.556], [6.28, 9.31, 13.875], [0.448, 8.59, 18.216], [2.604, 2.636, 18.845], [4.361, 0.866, 18.529], [7.853, 2.756, 18.853], [1.414, 1.656, 15.198], [7.789, 2.297, 13.02], [6.377, 7.249, 14.317], [-0.164, 7.97, 22.127], [7.916, 9.632, 18.802], [1.308, 7.971, 20.735], [3.791, 9.719, 22.502], [7.675, 9.72, 21.022], [9.207, 4.311, 18.401], [6.406, 2.625, 15.241], [6.559, 7.97, 20.734], [0.983, 9.718, 22.552], [5.222, 7.459, 18.895], [9.04, 9.722, 22.497], [3.789, 6.224, 22.507], [2.652, 9.932, 18.873], [6.14, 0.985, 17.412], [-0.015, 3.172, 17.587], [9.318, 0.946, 18.686], [2.577, 4.927, 15.069], [0.617, 11.057, 17.675], [5.302, 0.998, 11.497], [8.811, 5.655, 12.408], [3.318, 10.202, 15.462], [5.442, 4.817, 17.172]]}, "run_times": ["melt and quench of 2 cells with the learned potential PET-MAD, 64 runs (153 atoms): 1,897 to 5,195 s each on 4 vCPUs (AMD EPYC, Intel Xeon).", "r²SCAN relaxation, 127 runs (153 atoms): 91 to 842 s each on 16 vCPUs (AMD EPYC, Intel Xeon).", "HSE06 single point, 4 runs (153 atoms): 380 to 517 s each on 16 vCPUs (AMD EPYC)."]}